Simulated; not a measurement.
{"formula": "BeAl2SiN4", "space_group": "I-42m", "property": "lattice thermal conductivity", "of": {"temperature_K": 600}, "method": {"name": "the phonons' Boltzmann equation with three-phonon, four-phonon and isotope scattering, and wave-like tunnelling between branches, on forces from r²SCAN", "program": "The DFT code, phono3py 4.13 and FourPhonon 1.3, with our own scripts for the force constants", "known_error": "In our test of r²SCAN near 300 K on 44 crystals that are bonded in three dimensions, it lay typically 13% above single crystals' measured values and 50% above polycrystals', and one in ten was off by a factor of 2."}, "notes": ["The crystal is taken as perfectly ordered, and any mixing of its elements on one kind of site, as in a solid solution, would usually lower the conductivity, and greatly if their masses differ widely.", "The conductivity is a mean over directions, for the perfect lattice as it is at 0 K, whether or not that survives to this temperature.", "The force constants were fitted to the forces in 140 randomly displaced supercells, with Born charges found by perturbation theory with r²SCAN.", "The strongest bonds set the cubic forces' share, which says little of a loosely held atom.", "The carriers' medians are weighted by the heat that each mode carries, and that of the free path needn't be the product of the other two. These medians follow whichever modes still carry the heat, so more scattering can raise them.", "Branches are counted from the lowest at each wavevector.", "The phonons' mesh has 1,210 wavevectors, and a listed mode's share of the heat is that of all its equivalent wavevectors together. The modes nearest Γ also stand for the longer waves that the mesh misses, so their shares, and those of the lowest frequencies, depend on the mesh.", "Tunnelling between branches is in the conductivity, and is left out of the shares of the heat and of the medians.", "The grains' walls are taken to scatter every phonon. The values by axis within one grain have the bulk crystal's tunnelling.", "Wavevectors q are in the reciprocal axes of the conventional cell.", "The remaining notes are on the crystal's structure and ground state.", "The gap in r²SCAN is typically 20 to 30% too narrow, by our tests."], "values": {"conductivity_W_per_m_K": 42, "conductivity_by_axis_W_per_m_K": {"a": 40, "b": 40, "c": 46}, "isotopically_pure_conductivity_W_per_m_K": 42, "conductivity_in_100_nm_grains_W_per_m_K": 28, "conductivity_by_axis_within_one_100_nm_grain_W_per_m_K": {"a": 28, "b": 28, "c": 29}, "frequency_below_which_heat_is_carried_in_100_nm_grains_cm-1": {"50%": 231, "90%": 442}, "percent_of_heat_by_the_lowest_three_branches_in_100_nm_grains": 68, "lattice_thermal_diffusivity_mm2_per_s": 11, "isochoric_heat_capacity_MJ_per_m3_K": 3.72, "heat_carriers": {"median_free_path_nm": 42, "median_speed_km_per_s": 5.9, "median_lifetime_ps": 6.4, "percent_of_heat_capacity_that_carries_half_the_heat": 2.8}, "frequency_below_which_heat_is_carried_cm-1": {"50%": 200, "90%": 393}, "percent_of_heat_by_frequency_cm-1": {"0 to 100": 16, "100 to 200": 34, "200 to 300": 25, "300 to 400": 16, "400 to 500": 3, "500 to 600": 2, "over 600": 4}, "percent_of_heat_by_branch": {"1": 35, "2": 20, "3": 21, "4": 5, "5": 4, "6": 3, "7 to 24": 11}, "modes_that_carry_the_most_heat": [{"branch": 3, "at": "q = (1/11, 0, 0)", "equivalent_wavevectors": 4, "frequency_cm-1": 73, "speed_km_per_s": 10, "lifetime_ps": 31, "percent_of_heat": 2.4}, {"branch": 3, "at": "q = (0, 0, 1/5)", "equivalent_wavevectors": 2, "frequency_cm-1": 83, "speed_km_per_s": 10, "lifetime_ps": 46, "percent_of_heat": 2.2}, {"branch": 1, "at": "q = (1/11, 0, 1/5)", "equivalent_wavevectors": 8, "frequency_cm-1": 57, "speed_km_per_s": 5.5, "lifetime_ps": 52, "percent_of_heat": 2.2}, {"branch": 3, "at": "q = (1/11, 0, 1/5)", "equivalent_wavevectors": 8, "frequency_cm-1": 126, "speed_km_per_s": 12, "lifetime_ps": 9.8, "percent_of_heat": 1.8}, {"branch": 1, "at": "q = (1/11, 0, 2/5)", "equivalent_wavevectors": 8, "frequency_cm-1": 110, "speed_km_per_s": 7.7, "lifetime_ps": 18, "percent_of_heat": 1.2}, {"branch": 1, "at": "q = (2/11, 1/11, 1/5)", "equivalent_wavevectors": 16, "frequency_cm-1": 106, "speed_km_per_s": 6.2, "lifetime_ps": 14, "percent_of_heat": 1.1}, {"branch": 2, "at": "q = (1/11, 1/11, 1/5)", "equivalent_wavevectors": 8, "frequency_cm-1": 79, "speed_km_per_s": 6.6, "lifetime_ps": 20, "percent_of_heat": 1.1}, {"branch": 1, "at": "q = (2/11, 1/11, 2/5)", "equivalent_wavevectors": 16, "frequency_cm-1": 124, "speed_km_per_s": 5.5, "lifetime_ps": 18, "percent_of_heat": 1.0}], "heat_capacity_weighted_anharmonic_linewidth_percent_of_frequency": 0.72, "cubic_forces_at_classical_thermal_displacements_percent_of_harmonic": 16, "four_phonon_percent_of_heat_carrying_phonons_scattering": 6, "tunnelling_percent_of_conductivity": 1}, "structure": {"cell": {"a": 4.22, "c": 8.446}, "sites": [["Be", "2a", 0, 0, 0], ["Al", "4d", 0, 0.5, 0.25], ["Si", "2b", 0, 0, 0.5], ["N", "8i", 0.2435, 0.2435, 0.3831]], "relaxed_in": "r²SCAN", "starting_structure": "a calculated one from the Alexandria database"}, "ground_state": {"method": "r²SCAN", "program": "dft", "energy_above_hull_meV_per_atom": 50, "magnetic_order": "none"}, "notes_on_the_results": {"notes": ["The conductivity would be 9% higher without four-phonon scattering, and 1% lower in the relaxation-time approximation.", "Our own correction for the longest sound waves, which phono3py's mesh samples poorly, gives 7% of the conductivity.", "By the fitted force constants, the lowest optical mode at Γ is 385 cm⁻¹, moving the atoms mostly along c, with 89% of its kinetic energy on Al and 11% on N; and the lowest mode of the waves that double the cell, at q = (1/2, 0, 1/2), is 231 cm⁻¹, with 39% of its kinetic energy on Al, 30% on N and 30% on Si.", "A separate calculation of its harmonic spectrum, by frozen waves, found no imaginary mode at its own wavevectors."]}, "run_times": {"this_property": ["Drawing of randomly displaced supercells: 1 s on 4 vCPUs (AMD EPYC).", "r²SCAN single point, 144 runs: from 6 s (24 atoms, 18 k-points) to 13 s (40 atoms, 16 k-points) on 4 vCPUs (AMD EPYC), summing to 21 min.", "r²SCAN DFPT permittivity and Born charges with their ground state (8 atoms, 128 k-points, further k-points of its own for the field's response): 7 s on 4 vCPUs (AMD EPYC 9R45).", "phono3py and FourPhonon, phonon Boltzmann transport with three-phonon scattering and randomly sampled four-phonon processes, after a fit of force constants to given forces (8 atoms, 1,210 three-phonon q-points): 2.9 min on 16 vCPUs (Intel Xeon).", "Together these used 2.2 vCPU-hours."]}}